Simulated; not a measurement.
{"formula": "LiClO4·3H2O", "space_group": "P6_3mc", "property": "surface energy and band edges", "of": {"face": "(1 1 -2 0)", "termination": "half a plane of H, with half a plane of H at 0.77 Å and O at 0.89 Å beneath it as cut"}, "method": {"name": "r²SCAN+rVV10 on a slab, with HSE06 for the band edges that are marked so", "program": "dft", "known_error": "In our tests on ten faces, ionisation energies were on average 0.4 eV off in HSE06 and 0.8 in r²SCAN, and up to 1.1 and 1.7 too low (MgO), and seven faces' affinities 0.3 and 0.4 eV off on average, and up to 0.9 and 1.2; the surface energy is untested."}, "notes": ["The band edges are the crystal's own, and leave out the face's states in the gap.", "Layers, chains or molecules can stay where the learned potential left them, with forces under the limit, so the outer atoms' moves are unsure.", "The cut isn't flat, but goes round some atoms.", "The cut breaks only hydrogen bonds, 11.6 H···O (1.98 Å) per nm², for the two new faces together.", "The slab is bare and stoichiometric. A learned potential (PET-OMat) chose its cut and starting positions, from which r²SCAN+rVV10 relaxed it, with its middle held. A reconstruction may have been missed.", "The remaining notes are on the crystal's structure and ground state.", "The gap in r²SCAN+rVV10 is typically 20 to 30% too narrow, by our tests."], "caution": "Some of these results are doubtful; see the notes after them.", "values": {"surface_energy_J_per_m2": 0.33, "ionisation_energy_eV": 7.56, "electron_affinity_eV": 1.21, "ionisation_energy_hse06_eV": 8.49, "electron_affinity_hse06_eV": 0.73, "gap_at_face_eV": 5.88, "filled_surface_states_above_valence_top_eV": 0.34, "empty_surface_states_below_conduction_bottom_eV": 0.13, "tensile_surface_stress_averaged_over_directions_N_per_m": 0.2, "outer_atoms_move_out_from_slab_middle_A": {"H": -0.32}}, "structure": {"cell": {"a": 7.566, "c": 5.254}, "sites": [["Li", "2a", 0, 0, 0], ["H", "12d", 0.0653, 0.3345, 0.2561], ["Cl", "2b", "1/3", "2/3", 0.7268], ["O", "2b", "1/3", "2/3", 0.4525], ["O", "6c", 0.1227, 0.8773, 0.2499], ["O", "6c", 0.4375, 0.5625, 0.8218]], "relaxed_in": "r²SCAN+rVV10", "starting_structure": "a measured one from the Crystallography Open Database", "slab": {"atoms": 150, "thickness_A": 18.9, "surface_cell": {"a": 5.25, "b": 13.11, "gamma": 90.0}}}, "ground_state": {"method": "r²SCAN+rVV10", "program": "dft", "energy_above_hull_meV_per_atom": 9, "magnetic_order": "none"}, "notes_on_the_results": {"notes": ["Those differ slightly, which adds to the error of any difference between the runs, and can by itself fail a check.", "The lowest of the face's empty states lies only 1.34 eV under the vacuum level, and so may reach well outside the face.", "The gap is wider than any in our tests, so the band edges may be off by more than in those.", "The remaining notes are on the crystal's structure and ground state.", "Its volume ends 7% smaller than in the measured structure from which it began. The calculation leaves out thermal and zero-point expansion."]}, "run_times": {"this_property": ["The learned potential PET-OMat, first guess at the structure, which DFT may not use (30 atoms): 11 s on 4 vCPUs (AMD EPYC).", "The learned potential PET-OMat, screening and relaxations of candidate slabs, 6 runs: from 3.1 min (at most 128 atoms, 1 face) to 9.7 min (at most 200 atoms, 5 faces) on 16 vCPUs (AMD EPYC), summing to 35 min.", "r²SCAN+rVV10 relaxation in a fixed cell, 6 runs (cell with vacuum): from 25 s (60 atoms, 12 k-points, 7 steps) to 69 s (90 atoms, 8 k-points, 13 steps) on 16 vCPUs (Intel Xeon), summing to 4.6 min.", "r²SCAN+rVV10 single point, 15 runs: from 14 s (90 atoms, 3 k-points, cell with vacuum) to 4.5 min (150 atoms, 64 k-points, cell with vacuum) on 16 vCPUs, summing to 16 min.", "r²SCAN+rVV10 single point, 7 runs: from 12 s (30 atoms, 45 k-points) to 36 s (60 atoms, 6 k-points, cell with vacuum) on 4 vCPUs (Intel Xeon), summing to 3.3 min.", "r²SCAN+rVV10 single point with band energies, 3 runs (cell with vacuum): from 42 s (90 atoms, 12 k-points, bands at 22 k-points) to 88 s (150 atoms, 8 k-points, bands at 18 k-points) on 16 vCPUs, summing to 3.4 min.", "r²SCAN+rVV10 single point with band energies (30 atoms, 36 k-points, bands at 1 k-point): 14 s on 4 vCPUs (Intel Xeon).", "HSE06 single point, 4 runs: from 11 s (30 atoms, 36 k-points) to 68 s (90 atoms, 3 k-points, cell with vacuum) on 16 vCPUs, summing to 2.6 min.", "r²SCAN+rVV10 single point, 2 runs (150 atoms, cell with vacuum): 5.4 min (9 k-points) and 21 min (64 k-points) on 16 vCPUs (Intel Xeon).", "Together these used 24 vCPU-hours.", "These runs were for 8 cuts of its faces together."]}}